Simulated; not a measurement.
{"formula": "Ni5IrGe2", "space_group": "Pbam", "property": "plasma frequency and Fermi velocity", "method": {"name": "r²SCAN", "program": "The DFT code and BoltzTraP2 26.3.1", "known_error": "In our tests on 28 metals, its plasma frequencies missed the measured ones by 13% in the median and were mostly too high, most of all in the magnets Fe and FeSn, at 1.7 and 2.6 times the measured."}, "notes": ["BoltzTraP2 interpolated the bands from 1235 irreducible k-points. The sums over the Fermi surface are at 300 K, without spin–orbit coupling. The plasma frequency is Drude's, unscreened. All electrons are taken to have one mean free path λ, which isn't calculated. Correlations that make electrons heavier are left out.", "These are the figures of the magnetic order that is given, and can change much with that order."], "caution": "The crystal's structure or ground state is in some doubt; see the notes after the results.", "values": {"plasma_frequency_eV": 1.97, "rms_fermi_velocity_1e5_m_per_s": 1.72, "resistivity_times_mean_free_path_1e-16_ohm_m2": 24.9, "lowest_plasma_frequency_eV": 1.95, "highest_plasma_frequency_eV": 2.01, "resistivity_times_mean_free_path_along_best_axis_1e-16_ohm_m2": 22.7, "resistivity_times_mean_free_path_along_worst_axis_1e-16_ohm_m2": 26.9, "spin_polarisation_of_current_percent": -11}, "structure": {"cell": {"a": 5.128, "b": 10.201, "c": 3.572}, "sites": [["Ni", "2a", 0, 0, 0], ["Ni", "4g", 0.0131, 0.247, 0], ["Ni", "4h", 0.236, 0.8691, 0.5], ["Ir", "2c", 0, 0.5, 0], ["Ge", "4h", 0.2487, 0.1265, 0.5]], "relaxed_in": "r²SCAN", "starting_structure": "a calculated one from the Alexandria database"}, "ground_state": {"method": "r²SCAN", "program": "dft", "energy_above_hull_meV_per_atom": 25, "magnetic_order": "ferromagnetic"}, "notes_on_the_results": {"notes": ["The plasma frequency is 2.01 eV along c, 1.97 along b and 1.95 along a, with a root mean square of 1.97.", "The resistivity times λ is 22.7 × 10⁻¹⁶ Ω m² along b, 25.3 along c and 26.9 along a, with a harmonic mean of 24.9.", "The mean plasma frequency is 1.32 eV for the majority spin and 1.47 eV for the minority spin, which add in squares. In these sums the two spins have 0.10 and 0.49 states per eV and atom, with root-mean-square velocities of 2.79 and 1.40 × 10⁵ m/s. With one relaxation time, the current's spin polarisation is 11%, in favour of the minority spin.", "The remaining notes are on the crystal's structure and ground state.", "DFT often gives a metal weak moments that the real one lacks, so this one's may not be real."]}, "run_times": {"this_property": ["r²SCAN single point with band energies, 11 runs (16 atoms, 480 k-points, spin-polarised): from 37 s (bands at 88 k-points) to 1.8 min (bands at 320 k-points) on 16 vCPUs, summing to 12 min.", "BoltzTraP2, band interpolation and Boltzmann transport, 4 runs (16 atoms, 21 bands): from 5 s (88 irreducible k-points) to 12 s (1,235 irreducible k-points) on 4 vCPUs (Intel Xeon), summing to 29 s.", "Together these used 3.1 vCPU-hours."]}}